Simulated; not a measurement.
{"formula": "CuCrO2", "space_group": "R-3m", "property": "the elastic constants, and the bulk, shear and Young's moduli", "method": {"name": "small strains, starting from the crystal as relaxed in rev-vdW-DF2", "program": "VASP 6.6.1", "run_in": "rev-vdW-DF2", "as_run": ["VASP strained the relaxed crystal, in rev-vdW-DF2."], "by_quantity": ["bulk modulus: rev-vdW-DF2, Hill's mean"], "in_general": "The cell is strained slightly along each independent direction, its atoms are relaxed, and the elastic constants are read from the stresses, in the ground state's own method and magnetic order. The moduli are Hill's means for a dense polycrystal at 0 K. They say how a perfect crystal gives at first, and nothing of when it yields or breaks. Our DFT code, VASP or ABINIT gives the forces and stresses, and our own scripts fit the constants to them. Outside our DFT code they also relax the atoms, and they correct VASP's stress for its cutoff."}, "notes": ["VASP strained the relaxed crystal, in rev-vdW-DF2."], "structure": {"cell": {"a": 2.938, "c": 17.343}, "sites": [["Cu", "3a", 0, 0, 0], ["Cr", "3b", 0, 0, 0.5], ["O", "6c", 0, 0, 0.1069]], "relaxed_in": "rev-vdW-DF2", "starting_structure": "a measured one from the Crystallography Open Database"}, "values": {"bulk_modulus_in_GPa": 154, "shear_modulus_in_GPa": 51, "Young's_modulus_in_GPa": 139}, "notes_on_the_results": {"notes": ["Elastic constants in GPa (atoms relaxed under strains of about 1%, x along a and y in the plane of a and b, averaged over magnetic domains): C₁₁ = 192, C₁₂ = 74.0, C₁₃ = 143, C₃₃ = 469, C₄₄ = 32.1, C₁₄ = −5.4.", "A polycrystal, by Hill's mean: bulk modulus 154 GPa, shear modulus 51.4 GPa, Young's modulus 139 GPa, Poisson's ratio 0.35."]}, "run_times": {"this_calculation": ["The learned potential PET-OMat, finite-difference Hessian to precondition DFT's relaxation, 9 runs (16 atoms): 8 to 10 s each on 4 vCPUs (Intel Xeon), summing to 78 s.", "VASP, rev-vdW-DF2 relaxation in a fixed cell for the elastic constants, 9 runs (16 atoms, 120 k-points, spin-polarised): from 7.1 min (3 steps) to 18 min (5 steps) on 32 vCPUs, summing to 99 min.", "Together these used 53 vCPU-hours."]}}